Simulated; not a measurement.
{"subject": "a clean grain boundary", "material": "Al (fcc)", "boundary": "Σ29 (520)[001] symmetric tilt boundary", "method": "Plane-wave PAW DFT in our DFT code, at 0 K, without vibrations or spin–orbit coupling. The cell is a periodic bicrystal of 74 atoms, with two equivalent boundaries about 14 Å apart. r²SCAN relaxed its atoms (to 0.01 eV/Å, from a shaken start in place of the program's test for saddles) and its third vector, with the other two held at r²SCAN's bulk lattice. The boundary's energy is the bicrystal's excess over the perfect crystal, on the same k-points in the plane. The work of separation is the energy to part one boundary into two faces in the same repeat, so it has no plastic work and no larger reconstruction. The faces are as the cut leaves them, and may keep part of the boundary. r²SCAN relaxed the faces on a coarser mesh, and their energy is on the bicrystal's. The values in PBEsol and RPBE are single points on r²SCAN's structures, scaled evenly to each method's own bulk volume. The bicrystal's mesh has 80 k-points, a Gaussian smearing of 0.15 eV is extrapolated to none, and the smooth cutoff's middle is 450 eV in r²SCAN, 450 eV in PBEsol and 450 eV in RPBE. The search for lower electronic states was on for these energies.", "search": "Potentials only proposed the structures. 777 trials, many with annealing, varied the grains' slide and the boundary's number of atoms, in repeats of up to 2 coincidence cells. Most ran on the learned potential NEP89, and the learned potential PET-MAD ranked the best. The first two searches, which were independent, ended on the same energy. r²SCAN relaxed 6 candidates, and this is the lowest that ended soundly, or the simplest within 0.003 J/m² plus 0.7% of it. The cut is the weakest that the potential found among 53 flat and wavy ones.", "lab_check": "This sort missed its lab check, of clean boundaries in metals. The median of three of our higher-energy boundaries stood for a polycrystal. The energies were measured hot, and ours are at 0 K. Works of separation are unchecked.", "our_tests": "These are of samples from all our crystals. Of 62 boundaries searched again, about three times as long and from other seeds, 4 fell by 3 to 5% in energy and no other by over 1%. In 30, grains 1.7 times as thick changed the energy by 1.3% on average (at most 6.5%), and the excess volume by 0.03 Å (10% of its mean). Relaxing 13 again, with no symmetry and the program's own tolerances and test for saddles, left 12 within 0.5%, while one grain of the other transformed. On six, VASP's r²SCAN was within 3% of our DFT code's in the work of separation, and in the energy within 4%, or 0.003 J/m² for a twin of 0.02.", "geometry": {"relation": "The upper grain is the lower one turned by 180° about the boundary's normal.", "disorientation_deg": 43.6, "lower_grain's_directions": {"x": "[001]", "y": "[2-50]"}, "r²SCAN_lattice_constants_A": [3.995, 3.995, 3.995], "in_series": ["symmetric tilt about [001], at 43.6° (the tilt angle, which is 0° on (100))"]}, "boundary_energy_J_m2": {"r²SCAN": 0.687, "PBEsol": 0.588, "RPBE": 0.515}, "work_of_separation_J_m2": {"r²SCAN": 1.64, "PBEsol": 1.8, "RPBE": 1.36}, "agreement": "The methods agree on the sign of the boundary's energy, and span 25% of r²SCAN's value. The methods agree on the sign of the work of separation, and span 27% of r²SCAN's value.", "r²SCAN_form": {"about": "A bond joins atoms within 3.41 Å. An atom is disturbed if its nearest shells, of twelve or more atoms, lie, as a root mean square, over a tenth of the shortest bond from their places in either grain. A hole's radius is the distance from its middle to the nearest nucleus. Counts are for one boundary.", "excess_volume_A3_per_A2": 0.5, "repeat_in_coincidence_cells": 1, "repeat's_area_A2": 43.0, "the_boundary's_plane_is": "a mirror", "disturbed_atoms_per_nm2": 25.6, "net_bonds_missing_per_nm2": 14.0, "bonds_cut_in_separation_per_nm2": 41.9, "shortest_distances_A": {"bicrystal": {"Al–Al": 2.51}, "bulk": {"Al–Al": 2.82}}, "roomiest_hole's_radius_A": {"bicrystal": 2.36, "bulk": 2.0}}, "r²SCAN_sites": {"about": "The 11 most disturbed of the boundary's unlike sites, and then the bulk's.", "columns": ["element", "height_over_the_boundary_A", "in_each_repeat", "bonds", "shortest_bond_A", "mean_bond_A", "voronoi_volume_A3"], "rows": [["Al", 0.0, 1, 10, 2.72, 2.77, 16.2], ["Al", 0.0, 1, 12, 2.91, 2.97, 19.3], ["Al", 0.0, 1, 14, 2.87, 3.1, 20.2], ["Al", 1.26, 2, 10, 2.51, 2.77, 16.4], ["Al", 1.31, 2, 10, 2.62, 2.82, 17.6], ["Al", 1.77, 2, 11, 2.73, 2.84, 17.1], ["Al", 2.01, 2, 11, 2.7, 2.85, 17.5], ["Al", 2.39, 2, 12, 2.72, 2.88, 16.7], ["Al", 3.11, 2, 12, 2.78, 2.86, 16.5], ["Al", 2.89, 2, 12, 2.68, 2.84, 16.0], ["Al", 3.67, 2, 12, 2.69, 2.82, 15.8], ["Al", "bulk", null, 12, 2.82, 2.82, 15.9]]}, "r²SCAN_other_forms": [{"repeat_in_coincidence_cells": 2, "boundary_energy_J_m2": 0.721, "excess_volume_A3_per_A2": 0.48}, {"repeat_in_coincidence_cells": 2, "boundary_energy_J_m2": 0.727, "excess_volume_A3_per_A2": 0.51}], "r²SCAN_structure": {"about": "The relaxed bicrystal, in Cartesian Å. One boundary lies at z = 14.23, and the other at about 0.", "cell": [[3.995, 0.0, 0.0], [1.997, 10.756, 0.0], [0.0, 0.0, 28.454]], "atoms": ["Al 3.00 8.10 0.00", "Al 1.00 3.74 0.00", "Al 4.99 10.16 0.00", "Al 3.00 1.92 1.26", "Al 4.99 6.34 1.31", "Al 3.00 10.75 1.77", "Al 3.00 4.51 2.01", "Al 4.99 8.87 2.39", "Al 1.00 2.65 2.89", "Al 3.00 7.07 3.11", "Al 3.00 0.72 3.67", "Al 1.00 5.22 3.94", "Al 3.00 9.62 4.30", "Al 3.00 3.37 4.71", "Al 4.99 7.79 5.04", "Al 1.00 1.50 5.47", "Al 3.00 5.95 5.79", "Al 4.99 10.38 6.20", "Al 1.00 4.09 6.56", "Al 3.00 8.52 6.91", "Al 3.00 2.24 7.32", "Al 4.99 6.67 7.66", "Al 1.00 0.37 8.03", "Al 3.00 4.81 8.43", "Al 4.99 9.26 8.76", "Al 1.00 2.96 9.18", "Al 3.00 7.39 9.51", "Al 3.00 1.13 9.92", "Al 4.99 5.54 10.29", "Al 3.00 10.03 10.56", "Al 3.00 3.68 11.12", "Al 4.99 8.11 11.33", "Al 1.00 1.88 11.84", "Al 3.00 6.24 12.21", "Al 3.00 0.00 12.46", "Al 1.00 4.42 12.92", "Al 3.00 8.84 12.97", "Al 3.00 2.66 14.23", "Al 4.99 7.02 14.23", "Al 1.00 0.59 14.23", "Al 3.00 8.84 15.48", "Al 1.00 4.42 15.54", "Al 3.00 0.00 15.99", "Al 3.00 6.24 16.24", "Al 1.00 1.88 16.62", "Al 4.99 8.11 17.12", "Al 3.00 3.68 17.34", "Al 3.00 10.03 17.90", "Al 4.99 5.54 18.17", "Al 3.00 1.13 18.53", "Al 3.00 7.39 18.94", "Al 1.00 2.96 19.27", "Al 4.99 9.26 19.69", "Al 3.00 4.81 20.02", "Al 1.00 0.37 20.42", "Al 4.99 6.67 20.79", "Al 3.00 2.24 21.14", "Al 3.00 8.52 21.55", "Al 1.00 4.09 21.89", "Al 4.99 10.38 22.26", "Al 3.00 5.95 22.66", "Al 1.00 1.50 22.99", "Al 4.99 7.79 23.41", "Al 3.00 3.37 23.74", "Al 3.00 9.62 24.15", "Al 1.00 5.22 24.52", "Al 3.00 0.72 24.78", "Al 3.00 7.07 25.34", "Al 1.00 2.65 25.56", "Al 4.99 8.87 26.06", "Al 3.00 4.51 26.44", "Al 3.00 10.75 26.69", "Al 4.99 6.34 27.14", "Al 3.00 1.92 27.20"]}, "run_times": ["search for the boundary's low forms, on the learned potential NEP89 (in LAMMPS) and the learned potential PET-MAD, 2 runs: 324 to 357 s each on 16 vCPUs (AMD EPYC).", "r²SCAN relaxation of the bulk, in our DFT code (1 atoms): 8 s on 16 vCPUs (AMD EPYC).", "r²SCAN relaxation of one form of the boundary, with single points of it and of the perfect crystal, in our DFT code, 3 runs (72 to 74 atoms): 51 to 72 s each on 16 vCPUs (AMD EPYC).", "r²SCAN relaxation of one form of the boundary, with single points of it and of the perfect crystal, in our DFT code, 3 runs (146 to 150 atoms): 133 to 192 s each on 32 vCPUs (AMD EPYC, Intel Xeon).", "r²SCAN single points of the bicrystal and the perfect crystal, in our DFT code (74 atoms): 110 s on 16 vCPUs (AMD EPYC).", "search for the weakest cut, on the learned potential PET-MAD (74 atoms): 72 s on 16 vCPUs (AMD EPYC).", "r²SCAN relaxation and single point of the cleaved cell, in our DFT code (74 atoms): 126 s on 16 vCPUs (AMD EPYC).", "PBEsol relaxation of the bulk, in our DFT code (1 atoms): 8 s on 16 vCPUs (AMD EPYC).", "PBEsol single points of the bicrystal and the perfect crystal, in our DFT code (74 atoms): 56 s on 16 vCPUs (AMD EPYC).", "PBEsol single point of the cleaved cell, in our DFT code (74 atoms): 95 s on 16 vCPUs (AMD EPYC).", "RPBE relaxation of the bulk, in our DFT code (1 atoms): 9 s on 16 vCPUs (AMD EPYC).", "RPBE single points of the bicrystal and the perfect crystal, in our DFT code (74 atoms): 107 s on 16 vCPUs (AMD EPYC).", "RPBE single point of the cleaved cell, in our DFT code (74 atoms): 106 s on 16 vCPUs (AMD EPYC).", "r²SCAN single points of the bicrystal and the perfect crystal, in our DFT code, 2 runs (146 to 150 atoms): 176 to 182 s each on 32 vCPUs (AMD EPYC)."]}